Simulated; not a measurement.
{"formula": "Cs4MnSe4", "space_group": "Ccce", "property": "magnetic ground state among collinear orders", "method": {"name": "r²SCAN+rVV10", "program": "dft", "known_error": "On metals of V to Ni other than oxides and halides in our tests, it told rightly whether a magnet has a net moment or is an antiferromagnet in 82 of 96, made strong magnets' net moments 14% too large on average, and gave moments to 13 of 22 that have no magnetic order. Its competing phases and elements may have used any of our builds. Put on one zero, their energies agreed within 0.13 meV per atom in nine of ten, but about one magnetic run in fifty ended in another state."}, "notes": ["The moments are spins alone, and a site's is that within a sphere whose radius is about 0.4 of its atom's shortest bond.", "The polarisation is averaged over about 0.1 eV.", "r²SCAN+rVV10 can give a metal moments that are too large, or that the real one lacks, and can choose the wrong order."], "caution": "Some of these results are doubtful; see the notes after them.", "structure": {"origin_choice": 2, "cell": {"a": 13.832, "b": 14.134, "c": 7.28}, "sites": [["Cs", "16i", 0.1416, 0.1134, 0.5982], ["Mn", "4a", 0, 0.25, 0.25], ["Se", "16i", 0.0966, 0.1432, 0.0858]], "relaxed_in": "r²SCAN+rVV10", "starting_structure": "a calculated one from the Alexandria database"}, "values": {"magnetic_order": "ferromagnetic", "kind_of_order_is_decided_in_this_method": false, "net_moment_μB_per_formula_unit": 3.0, "magnetisation_T": 0.098, "site_moments_μB": {"Mn": 3.14, "Se": -0.07}, "spin_polarisation_at_fermi_level_percent": 100, "whole_band_gap_of_the_insulating_spin_eV": 2.35, "list_of_orders_from_another_structure_or_filling": [{"order": "parallel spins", "energy_meV_per_magnetic_atom": 0}, {"order": "spins opposed in half of the Mn–Mn pairs at 7.30 Å and 1/4 at 7.89 Å", "energy_meV_per_magnetic_atom": 12.8}, {"order": "spins opposed in all of the Mn–Mn pairs at 7.30 Å and half at 7.89 Å", "energy_meV_per_magnetic_atom": 25}, {"order": "spins opposed in none of the Mn–Mn pairs at 7.30 Å and half at 7.89 Å", "energy_meV_per_magnetic_atom": 37}]}, "ground_state": {"method": "r²SCAN+rVV10", "program": "dft", "energy_above_hull_meV_per_atom": 89}, "notes_on_the_results": {"notes": ["By their coarse meshes of k-points, the list's energies can be several meV off.", "The runs in the list of orders had another structure, spin state or filling of the orbitals than the ground state, so their energies don't measure the coupling of its spins.", "The crystal's relaxation began in space group P4_2/nmc with 18 atoms in the primitive cell, and didn't keep that symmetry.", "The magnetic order is undecided, since the lowest states are too close to rank with confidence. One of them has opposed spins and no net moment, and the values are for another.", "This is the lowest state found from seven collinear starts. The list's distances and energies, per Mn, are from rougher runs with fewer k-points, on the structure to which parallel spins first relaxed. With the two compared states relaxed and with the full k-points, the best other state (spins opposed in none of the pairs at 7.30 Å and half at 7.89 Å) lies 0.3 meV per Mn higher. The list leaves out further states, from +66 up.", "Parallel spins gain 24 meV per Mn on leaving the crystal's symmetry, under which the electrons share a degenerate level's orbitals equally. That comes from filling some of those orbitals rather than others, together with the distortion, and mostly from the filling if the atoms hardly move.", "It is a half-metal, with its gap in the minority spin.", "The ground state's bands, in r²SCAN+rVV10, touch or overlap only slightly, and that functional can close a real gap."]}}